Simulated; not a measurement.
{"fragment": "NiCl", "formula": "NiCl", "covered_by": "CH3*, 6 in the cell, or 5.2 a nm²", "face": "NiSi(111)", "about": "Part of a network of reactions for the thermal atomic layer deposition of NiSi on itself. The slab was cut from the crystal at rev-vdW-DF2's lattice (a = 5.156, b = 3.364, c = 5.600 Å), and is 8.2 Å thick, with its lowest 57% of atoms held and Ni and Si outermost. In rev-vdW-DF2 it had the lowest surface energy, by only 1 to 3%, of 39 endings of 9 low-index faces that aren't polar, each in its smallest cell, at chemical potentials midway between those of the film's equilibria with its two neighbouring solids. In rev-vdW-DF2's tests of this slab with Cl, CO and an adatom, a finer k-mesh than the energies' moved an energy of adsorption by up to 0.01 eV (0.8%), a wider cell (where the site was the same) by 0.009 eV (0.7%), and more held layers by 0.03 eV (2.3%), where the percentages are of those energies' mean size.", "method": "Plane-wave PAW DFT in our DFT code. rev-vdW-DF2 made the structures and vibrations, from starts that learned potentials proposed, and r²SCAN+rVV10, optB88-vdW and RPBE are single points on those structures. optB88-vdW is close kin to rev-vdW-DF2, so their agreement shows little. RPBE has no dispersion, so it binds large fragments too weakly, to the slab and to each other. A star marks what is adsorbed. Energies are electronic, with no zero-point energy unless they say so. PET-MAD ran with D3 dispersion. The slab is Ni42Si48, with its lowest 51 atoms held, in a cell of 1.16 nm² by 25 Å, with a dipole correction. Its k-mesh is 2×2 shifted for structures and 3×3 shifted for energies, which are extrapolated from a Gaussian smearing of 0.2 eV. Each energy had a search for lower electronic states. rev-vdW-DF2's also tested for a magnet, and the other methods have spin only where it found one. In a bond or a structure the slab's atoms are marked (s) and the layer's (l), and z is from the slab's highest atom under the layer alone. Atoms count as bonded within 1.22 times the sum of their covalent radii plus 0.1 Å, and hollows of different stacking aren't told apart. Wavenumbers are with the slab held still, so by the reduced mass the stretch of a bond to one of its atoms is too low, by up to about half where that atom is much the lighter. The layer is held still too, so the stretch of a heavy atom's bond to one of its light atoms can be several times too low. The layer's copies are spectators, and whatever the equation names is added to them. Every structure has that same count, which stay whole on the slab but are arranged anew, and its energy is taken against the layer alone, as its own search arranged it, which needn't be the lowest way. What is added can squeeze the spectators into the rest of a small cell, which can cost more than on a wide face at this coverage. Only a metal atom that is added, bare or in a complex, may bond to spectators, and not if one of its ligands is their like. Any other bond to one counts as another species, and so as another step. Whether such a layer would form, or last at a process's temperature, isn't tested here.", "the_layer_alone_in_rev-vdW-DF2": {"copies_by_their_bonds": {"C to 1 Si": 6}}, "known_errors": ["Against 9 binding energies of H, O and small molecules on Ru, Rh and Ir, derived from measurements, the mean absolute error was 0.33 eV (29% of the mean size) in rev-vdW-DF2, 0.49 (43%) in r²SCAN+rVV10, 0.33 (29%) in optB88-vdW and 0.29 (25%) in RPBE. In rev-vdW-DF2, all of them were too strong. RPBE's error is mostly that of NH₃ and two alkanes, which it binds too weakly or not at all. In rev-vdW-DF2, 7 differences between them of over 0.2 eV (0.61 on average) were 25% off, and 100% had the right sign. So rev-vdW-DF2 missed our pass mark (0.2 eV and 25%, with differences under 50% off and 85% right in sign). Trends between faces are barely tested. No measured case had a halogen, a precursor or a large ligand, or was on Mo or a compound.", "In all 26 whole reactions that were checked against tabulated enthalpies (of metal halides, carbonyls and RuO₄), all four methods put the way from the gaseous precursor to the film too far uphill, by a mean 1.6 to 1.9 eV a molecule (47% to 57% of the mean size). Their spread doesn't show this error, and how it's shared among the steps is unknown.", "That check is of clean faces. Among spectators only two values were checked, water's binding among O on Ru and CO's barrier to burning among O on Rh (with 0.44 of a layer, against the measured 0.5), and the mean absolute error was 0.18 eV (20% of the mean size) in rev-vdW-DF2, 0.33 (37%) in r²SCAN+rVV10, 0.18 (21%) in optB88-vdW and 0.27 (30%) in RPBE. These are too few for a pass.", "A lower arrangement may exist. A fragment that is no step's reactant has seldom had such a start.", "Of 161 random states and tops on covered faces, a search twice as long from another seed found one lower by over 0.1 eV for 29 (18%), by 1.12 eV at most, and only a higher one for 25. It found one for 1 of the 2 that had none.", "In 14 random cases with no spin in the narrower cells, VASP's r²SCAN+rVV10 gave the saddles' heights over their two ends within 0.008 eV of this program's on average (1.0% of their mean size), and 0.04 eV at worst."], "search": "The learned potential PET-MAD relaxed 62 starts, and then 32 changes to the lowest. Another learned potential relaxed the lowest again. DFT relaxed 5 of the proposed structures.", "reaction": "Ni(solid) + HCl(g) → NiCl* + 0.5 H2(g)", "its_energy_eV": {"covered": {"rev-vdW-DF2": -1.15, "r²SCAN+rVV10": -1.22, "optB88-vdW": -1.17, "RPBE": -0.59, "range": "0.63 eV, 61% of their mean size (0.07 eV without RPBE)", "signs": "agree"}, "clean": {"rev-vdW-DF2": -1.9, "r²SCAN+rVV10": -2.05, "optB88-vdW": -1.91, "RPBE": -1.61}}, "rise_from_the_clean_face_eV": {"rev-vdW-DF2": 0.76, "r²SCAN+rVV10": 0.83, "optB88-vdW": 0.73, "RPBE": 1.02, "range": "0.29 eV, 35% of their mean size (0.10 eV without RPBE)", "signs": "agree"}, "in_rev-vdW-DF2": {"bonded": "Ni to 3 Ni and 3 Si; Cl to 1 Ni", "bonded_on_the_clean_face": "Ni to 2 Ni and 3 Si; Cl to 1 Si", "bonds_to_the_slab_Å": {"Ni1–Si(s)": [2.22, 2.29, 2.4], "Ni1–Ni(s)": [2.46, 2.54, 2.72], "Cl2–Ni(s)": [2.49]}, "own_bonds_Å": {"Ni1–Cl2": 2.2}, "bader_charge_e": -0.63, "bader_charges_e": {"Ni1": -0.11, "Cl2": -0.52}, "work_function_eV": {"the_layer_alone": 4.12, "with_it": 4.37}, "wavenumbers_cm-1": "90 112 139 190 206 313", "to_the_nearest_spectators_Å": ["Ni1–H(l) 2.84", "Ni1–C(l) 2.98", "Cl2–H(l) 3.01"], "structure_Å": "Ni1 0.00 0.00 0.33; Cl2 -1.46 0.09 1.96; Ni(s) 0.88 -1.70 -1.60; Ni(s) 1.38 0.97 -1.46; Si(s) -0.68 1.90 -0.75; Si(s) -1.09 -1.75 -0.50; Ni(s) -2.44 0.24 -0.32; Si(s) 2.30 -0.64 0.08; H(l) 0.85 2.18 1.93; C(l) 2.37 -0.68 2.01; H(l) -4.33 -0.75 2.34"}, "run_times": ["a search for a fragment's layers with the learned potential PET-MAD (154 atoms): 2,962 s on 16 vCPUs (AMD EPYC).", "anneals by molecular dynamics, and relaxations with a learned potential, and not DFT (114 atoms): 121 s on one shared H100.", "relaxations with a learned potential, and not DFT, 2 runs (114 to 116 atoms): 2 to 3 s each on one shared H100.", "rev-vdW-DF2 relaxation of a slab in our DFT code, 10 runs (114 to 116 atoms): 107 to 575 s each on 16 vCPUs (AMD EPYC, Intel Xeon).", "rev-vdW-DF2 single point on a slab in our DFT code, with a search for lower electronic states, 3 runs (114 to 116 atoms): 39 to 400 s each on 16 vCPUs (AMD EPYC).", "a search for a fragment's poses with the learned potential PET-MAD (92 atoms): 144 s on 16 vCPUs (AMD EPYC).", "a search for a fragment's poses among spectators with the learned potential PET-MAD (116 atoms): 389 s on 16 vCPUs (Intel Xeon).", "r²SCAN+rVV10 single point on a slab in our DFT code, with a search for lower electronic states, 2 runs (114 to 116 atoms): 222 to 362 s each on 16 vCPUs (AMD EPYC, Intel Xeon).", "optB88-vdW single point on a slab in our DFT code, with a search for lower electronic states, 2 runs (114 to 116 atoms): 71 to 76 s each on 16 vCPUs (AMD EPYC).", "RPBE single point on a slab in our DFT code, with a search for lower electronic states, 2 runs (114 to 116 atoms): 58 to 62 s each on 16 vCPUs (AMD EPYC).", "rev-vdW-DF2 force constants of an adsorbate by finite differences in our DFT code (116 atoms): 235 s on 16 vCPUs (AMD EPYC)."]}